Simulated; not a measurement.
{"material": "amorphous SiO₂/largely crystalline HfO₂ with an oxide layer of 50% Po and 50% Ta", "family": "dipole layers between amorphous silica and largely crystalline hafnia", "design": {"dopant": "Po", "codopant": "Ta", "share": 50}, "added_cations_1e14_per_cm2": {"Po": 3.63, "Ta": 3.63}, "method": "Learned potentials made this structure. NEP89 quenched the two films, and PET-MAD relaxed them, and then, with every mass set to 25 u, melted the middle of the stack at 5000 K, held it at 3200 K for 4.5 ps, cooled it to 1400 K in 9 ps and then to 100 K, and relaxed it. r²SCAN at 500 eV (PAW, Γ point, dipole correction) then relaxed it for up to 12 steps, towards 0.12 eV/Å. Atoms tagged 0 stayed where the potentials put them, and those tagged 2 moved as one body. The undoped stacks' and crystalline oxides' values were calculated beforehand in the DFT code, with the same PAW files. A threshold shift is the vacuum step of a blank, which is the same stack with a layer of HfO₂, less this stack's.", "check_against_measurements": "This method missed its check: for six elements, differences between mean shifts were 0.32 V off, where 0.25 was allowed and predicting no change gives 0.44. That supports a large change's direction, and not its size. The other quantities are unchecked. No measured shift was compared for Po.", "limits": "There is no silicon channel, gate metal or fixed charge, and the layer was put at the interface by hand. The potentials have no explicit long-range electrostatics. PET-MAD's energies favour large dipoles more than r²SCAN's do, so it probably exaggerates differences between layers. The slab's free faces can set its gap. The melt's height is fixed by an assumed volume for each oxide, which the added thickness mostly repeats.", "note": "This is one small glass. Its step scatters from glass to glass by 0.6 to 1.2 V, depending on the layer, so only the mean of many is a prediction. A state's shares are as the DFT code divides it among the atoms, and another division would give other shares.", "zero_of_the_shifts": "The blank only adds HfO₂ to HfO₂, which should shift nothing, yet its vacuum step lies 0.26 ± 0.05 V from that of the stack with no layer, for an unknown cause. So the zero of these shifts is unsure by about that much, and those from the blank were mostly more negative than the measured ones.", "threshold_shift_of_all_cells_V": {"mean": -0.796, "standard_error": 0.076, "cells": 125, "mean_from_the_stack_with_no_layer": -0.512}, "r2SCAN": {"vacuum_step_hafnia_less_silica_eV": -1.159, "slab_gap_eV": 3.032, "highest_filled_state_shares": {"O": 0.94, "Si": 0.0, "Hf": 0.06, "Po": 0.0, "Ta": 0.0}, "lowest_empty_state_shares": {"O": 0.44, "Si": 0.0, "Hf": 0.06, "Po": 0.43, "Ta": 0.06}, "threshold_shift_V": -0.486, "largest_force_left_eV_per_angstrom": 0.385, "dopants": {"Po": {"effective_coordination_number": 3.47, "oxygen_bond_angstrom": 2.041, "share_of_its_oxygens_on_Si": 0.07, "share_of_its_oxygens_on_Hf": 0.64}, "Ta": {"effective_coordination_number": 5.41, "oxygen_bond_angstrom": 1.961, "share_of_its_oxygens_on_Si": 0.0, "share_of_its_oxygens_on_Hf": 0.82}}, "Si_O_Si_bridges": 48, "oxygens_on_one_Si": 1, "O_O_bonds": 0}, "structure_from_the_learned_potentials": {"cell_angstrom": [10.5, 10.5, 30.0], "elements": "O Si Si O O Si Si O O Si O O Si O O O O O Si O O O O O O O O O Si O O Si O O O Si Si O O O Si O O O Si O O Si O O Si Si Si O Si O O O O Si O O Si Si Si O Si Si O O O O O O Hf O Hf Hf O O O O Hf Hf O Hf O O O O O O Hf Hf O O Hf Hf O O Hf O O Hf Hf O O O O Hf Hf O O Hf O O Hf O O O O O Hf O O Hf O Hf O Hf O O O O Hf O O O Hf O O O O Hf Po Ta O O O O O Po O O Po O O O O O Ta O O O O O O Po Ta Ta", "tags": "01110100000101101000111101010101000000001111011110100011100101011101100111221122212122111222121122112212222111121121112212121211122222121122112111111111111111111111111111", "positions_angstrom": [[0.079, 10.281, 7.799], [7.51, 2.997, 11.944], [6.968, 5.65, 10.749], [1.18, 3.584, 9.943], [1.404, 2.57, 7.595], [6.552, 3.227, 9.209], [5.028, 10.358, 7.163], [2.867, 2.865, 5.485], [10.083, 4.404, 7.819], [9.795, 4.608, 6.207], [2.537, 8.238, 8.567], [7.613, 2.62, 10.27], [1.362, 2.436, 5.974], [8.941, 8.563, 11.812], [4.478, 0.451, 11.118], [9.0, 10.304, 5.64], [7.73, 6.962, 10.204], [5.268, 10.115, 8.742], [1.043, 3.939, 8.395], [8.203, 4.44, 5.856], [8.633, 9.183, 9.273], [5.69, 6.237, 11.588], [0.88, 2.198, 12.077], [0.642, 8.882, 10.298], [4.459, 1.349, 6.86], [0.209, 10.293, 12.413], [0.972, 0.906, 5.583], [4.392, 8.29, 10.458], [0.024, 10.211, 6.161], [7.804, 5.486, 19.183], [4.045, 9.175, 6.63], [4.7, 2.092, 11.1], [6.815, 3.069, 7.639], [0.403, 8.743, 5.64], [2.076, 5.134, 8.0], [9.358, 0.05, 8.851], [3.682, 5.298, 8.222], [0.218, 3.483, 5.447], [10.279, 6.094, 5.757], [7.656, 1.917, 5.52], [4.308, 6.744, 10.937], [0.72, 7.5, 12.567], [7.58, 3.308, 13.655], [3.307, 2.863, 11.515], [0.621, 7.326, 6.38], [3.892, 5.646, 9.802], [5.887, 2.52, 12.117], [5.167, 9.706, 10.3], [6.635, 9.403, 10.915], [2.228, 7.192, 6.17], [0.03, 8.783, 11.817], [4.264, 2.882, 6.331], [7.805, 0.562, 6.385], [8.265, 0.832, 7.93], [10.204, 1.167, 11.658], [5.122, 2.527, 9.606], [6.471, 4.839, 9.443], [6.435, 10.212, 6.381], [4.238, 3.925, 7.588], [1.62, 6.348, 11.817], [4.31, 6.599, 7.468], [1.258, 6.464, 10.232], [3.308, 7.849, 7.178], [1.765, 3.38, 11.426], [1.141, 7.755, 9.235], [9.94, 0.904, 10.094], [7.058, 3.302, 6.068], [7.935, 8.517, 10.557], [3.171, 6.736, 12.094], [5.545, 3.432, 5.451], [0.199, 7.421, 7.965], [8.852, 1.861, 12.274], [2.193, 6.123, 19.668], [7.035, 3.592, 20.707], [4.215, 3.749, 23.028], [0.333, 3.752, 24.502], [4.135, 7.027, 15.432], [8.519, 9.446, 15.888], [5.63, 5.504, 22.545], [3.1, 5.499, 22.74], [2.774, 0.248, 24.55], [9.753, 7.469, 20.772], [6.878, 1.998, 24.128], [8.423, 7.45, 19.268], [8.352, 5.499, 22.74], [6.879, 8.997, 24.128], [0.66, 6.678, 16.88], [1.734, 0.275, 20.482], [2.456, 8.384, 15.119], [8.024, 7.247, 24.552], [5.584, 3.752, 24.5], [5.627, 2.002, 22.542], [2.898, 4.141, 19.524], [1.63, 8.996, 24.129], [3.508, 5.252, 14.737], [9.63, 3.475, 20.908], [1.629, 5.498, 24.13], [4.216, 7.249, 23.029], [9.8, 9.185, 18.744], [4.702, 5.627, 19.079], [1.629, 1.998, 24.128], [0.333, 0.252, 24.501], [10.442, 9.508, 16.069], [9.466, 3.749, 23.028], [9.465, 7.25, 23.028], [0.332, 7.253, 24.504], [0.378, 2.003, 22.544], [9.836, 1.822, 18.82], [8.314, 0.394, 14.551], [3.23, 0.278, 19.101], [6.139, 5.406, 20.488], [3.102, 8.998, 22.74], [4.985, 8.8, 14.859], [8.834, 3.68, 19.144], [8.024, 0.248, 24.55], [1.028, 3.772, 15.588], [1.422, 8.538, 16.9], [4.554, 3.588, 20.724], [2.774, 7.246, 24.552], [3.101, 2.001, 22.739], [3.403, 7.279, 17.219], [8.351, 8.999, 22.74], [5.84, 9.108, 20.492], [2.775, 3.748, 24.553], [0.549, 4.107, 18.856], [9.465, 0.25, 23.027], [4.468, 0.378, 20.876], [8.481, 0.332, 19.136], [1.978, 8.709, 18.972], [4.214, 0.25, 23.027], [5.582, 0.253, 24.501], [0.38, 5.503, 22.545], [8.351, 2.0, 22.738], [5.582, 7.252, 24.503], [0.46, 9.125, 20.417], [0.379, 9.002, 22.544], [6.901, 7.271, 20.692], [7.794, 4.653, 11.696], [6.88, 5.498, 24.129], [5.63, 9.002, 22.545], [4.369, 7.467, 20.926], [5.03, 1.445, 18.712], [8.025, 3.748, 24.552], [0.74, 2.165, 20.42], [3.265, 3.536, 15.717], [5.895, 2.038, 20.417], [9.687, 0.186, 20.884], [2.458, 2.163, 18.963], [4.526, 9.064, 18.97], [5.12, 3.381, 16.763], [9.23, 4.55, 17.132], [7.884, 6.23, 15.596], [7.003, 0.485, 20.666], [1.904, 3.616, 21.066], [3.61, 10.24, 15.026], [2.811, 10.277, 16.958], [5.922, 6.337, 15.897], [7.603, 0.208, 17.199], [7.287, 2.233, 18.786], [8.021, 7.964, 14.599], [0.581, 4.812, 17.108], [5.187, 0.828, 15.852], [1.473, 4.779, 12.228], [7.639, 2.676, 16.161], [2.675, 4.502, 17.39], [8.309, 7.507, 17.129], [7.31, 9.082, 19.141], [8.966, 2.284, 14.646], [3.561, 7.229, 19.173], [6.211, 1.839, 17.042]]}, "structure_after_r2SCAN": {"cell_angstrom": [10.5, 10.5, 30.0], "elements": "O Si Si O O Si Si O O Si O O Si O O O O O Si O O O O O O O O O Si O O Si O O O Si Si O O O Si O O O Si O O Si O O Si Si Si O Si O O O O Si O O Si Si Si O Si Si O O O O O O Hf O Hf Hf O O O O Hf Hf O Hf O O O O O O Hf Hf O O Hf Hf O O Hf O O Hf Hf O O O O Hf Hf O O Hf O O Hf O O O O O Hf O O Hf O Hf O Hf O O O O Hf O O O Hf O O O O Hf Po Ta O O O O O Po O O Po O O O O O Ta O O O O O O Po Ta Ta", "tags": "01110100000101101000111101010101000000001111011110100011100101011101100111221122212122111222121122112212222111121121112212121211122222121122112111111111111111111111111111", "positions_angstrom": [[0.079, 10.281, 7.799], [7.509, 2.928, 11.99], [6.968, 5.61, 10.804], [1.166, 3.562, 9.933], [1.404, 2.57, 7.595], [6.567, 3.208, 9.225], [5.028, 10.358, 7.163], [2.867, 2.865, 5.485], [10.083, 4.404, 7.819], [9.795, 4.608, 6.207], [2.537, 8.238, 8.567], [7.631, 2.61, 10.289], [1.362, 2.436, 5.974], [8.923, 8.567, 11.819], [4.452, 0.424, 11.1], [9.0, 10.304, 5.64], [7.729, 6.928, 10.258], [5.268, 10.115, 8.742], [1.043, 3.939, 8.395], [8.203, 4.44, 5.856], [8.63, 9.171, 9.273], [5.669, 6.188, 11.612], [0.815, 2.196, 12.076], [0.626, 8.885, 10.28], [4.459, 1.349, 6.86], [0.201, 10.269, 12.44], [0.972, 0.906, 5.583], [4.37, 8.263, 10.484], [0.024, 10.211, 6.161], [7.055, 4.636, 19.018], [4.045, 9.175, 6.63], [4.683, 2.058, 11.102], [6.815, 3.069, 7.639], [0.403, 8.743, 5.64], [2.076, 5.134, 8.0], [9.358, 0.05, 8.851], [3.682, 5.298, 8.222], [0.218, 3.483, 5.447], [10.279, 6.094, 5.757], [7.656, 1.917, 5.52], [4.298, 6.713, 10.96], [0.72, 7.497, 12.513], [7.586, 3.235, 13.728], [3.276, 2.827, 11.498], [0.621, 7.326, 6.38], [3.888, 5.635, 9.804], [5.882, 2.464, 12.116], [5.145, 9.682, 10.296], [6.614, 9.369, 10.901], [2.228, 7.192, 6.17], [0.012, 8.781, 11.793], [4.264, 2.882, 6.331], [7.805, 0.562, 6.385], [8.265, 0.832, 7.93], [10.14, 1.148, 11.7], [5.134, 2.512, 9.615], [6.49, 4.816, 9.478], [6.435, 10.212, 6.381], [4.238, 3.925, 7.588], [1.59, 6.316, 11.776], [4.31, 6.599, 7.468], [1.261, 6.46, 10.196], [3.308, 7.849, 7.178], [1.732, 3.348, 11.42], [1.14, 7.763, 9.224], [9.922, 0.875, 10.122], [7.058, 3.302, 6.068], [7.923, 8.497, 10.554], [3.145, 6.662, 12.113], [5.545, 3.432, 5.451], [0.199, 7.421, 7.965], [8.756, 1.724, 12.326], [1.432, 5.224, 19.671], [6.261, 2.751, 20.588], [3.459, 2.87, 22.96], [-0.423, 2.872, 24.435], [3.248, 6.264, 15.423], [7.694, 8.822, 15.552], [4.874, 4.624, 22.478], [2.345, 4.619, 22.672], [2.019, -0.632, 24.483], [8.967, 6.628, 20.659], [6.122, 1.118, 24.061], [7.684, 6.593, 19.118], [7.596, 4.62, 22.673], [6.123, 8.118, 24.061], [-0.306, 5.843, 16.918], [0.967, -0.586, 20.472], [1.487, 7.524, 15.248], [7.268, 6.368, 24.484], [4.828, 2.872, 24.433], [4.872, 1.122, 22.475], [2.144, 3.264, 19.484], [0.874, 8.117, 24.062], [2.722, 4.448, 14.75], [8.822, 2.546, 20.831], [0.873, 4.618, 24.063], [3.46, 6.37, 22.962], [9.173, 8.317, 18.57], [3.937, 4.755, 19.01], [0.873, 1.119, 24.061], [-0.422, -0.628, 24.434], [9.585, 8.751, 15.924], [8.711, 2.869, 22.961], [8.71, 6.371, 22.961], [-0.423, 6.374, 24.437], [-0.377, 1.123, 22.477], [9.079, 0.976, 18.705], [7.705, -0.141, 14.334], [2.435, -0.582, 19.098], [5.371, 4.58, 20.411], [2.346, 8.118, 22.673], [4.007, 8.075, 14.839], [8.029, 2.82, 19.083], [7.269, -0.632, 24.483], [0.269, 2.91, 15.489], [0.368, 7.739, 17.03], [3.774, 2.711, 20.676], [2.018, 6.366, 24.485], [2.345, 1.121, 22.672], [2.574, 6.381, 17.227], [7.595, 8.12, 22.673], [5.108, 8.243, 20.417], [2.019, 2.868, 24.486], [-0.409, 3.417, 18.779], [8.709, -0.63, 22.96], [3.723, -0.503, 20.831], [7.715, -0.506, 18.989], [1.214, 7.799, 19.042], [3.458, -0.63, 22.96], [4.827, -0.626, 24.433], [-0.376, 4.624, 22.478], [7.596, 1.12, 22.671], [4.827, 6.373, 24.436], [-0.314, 8.259, 20.392], [-0.376, 8.123, 22.477], [6.182, 6.414, 20.556], [7.763, 4.602, 11.775], [6.124, 4.618, 24.062], [4.874, 8.123, 22.478], [3.678, 6.554, 20.86], [4.219, 0.575, 18.7], [7.269, 2.868, 24.485], [-0.052, 1.272, 20.368], [2.454, 2.747, 15.716], [5.133, 1.171, 20.367], [8.896, -0.695, 20.763], [1.626, 1.311, 18.896], [3.754, 8.203, 18.931], [4.216, 2.582, 16.899], [8.419, 3.423, 16.814], [7.02, 5.574, 15.433], [6.262, -0.36, 20.564], [1.085, 2.751, 20.969], [2.535, 9.379, 15.102], [1.829, 9.41, 17.051], [5.088, 5.649, 15.81], [6.808, -0.574, 17.013], [6.5, 1.362, 18.653], [7.146, 7.259, 14.386], [-0.276, 3.964, 17.015], [4.093, 0.069, 15.893], [1.413, 4.761, 12.187], [6.465, 1.877, 15.783], [1.771, 3.659, 17.368], [7.493, 6.779, 16.984], [6.597, 8.252, 19.051], [8.285, 1.755, 14.9], [2.767, 6.356, 19.144], [5.294, 1.02, 16.974]]}, "run_times": ["melt and quench of 2 cells with the learned potential PET-MAD, 64 runs (170 atoms): 2,126 to 9,686 s each on 4 vCPUs (AMD EPYC, Intel Xeon).", "r²SCAN relaxation, 126 runs (170 atoms): 477 to 2,727 s each on 16 vCPUs (AMD EPYC, Intel Xeon).", "HSE06 single point, 4 runs (170 atoms): 732 to 1,342 s each on 16 vCPUs (AMD EPYC, Intel Xeon)."]}